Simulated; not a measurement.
{"formula": "Li2SnCl6", "space_group": "P-31m", "property": "relaxed structure and formation energy", "method": {"name": "r²SCAN+rVV10", "program": "dft", "known_error": "On layered crystals in our tests, it missed measured formation enthalpies by 0.08 eV per atom and volumes by 1.9% on average. Its competing phases and elements may have used any of our builds. Put on one zero, their energies agreed within 0.13 meV per atom in nine of ten, but about one magnetic run in fifty ended in another state."}, "notes": ["A learned potential took the relaxation's first steps, and DFT finished it. No distortion of lower symmetry was looked for, except any that an order of spins or orbitals brings, so the crystal may be unstable against one.", "The values with spin–orbit coupling rest on a further run, with no atom moved. All the others leave it out.", "The hull is built from a list of measured and predicted phases of these elements, in the same method. Most of those were relaxed by a learned potential and then loosely by DFT, which in a few left the potential's cell as it was.", "The formation energy is relative to bcc Li, grey Sn and Cl₂ molecules.", "The gap of a halide in r²SCAN+rVV10 is typically 25 to 35% too narrow, by our tests."], "values": {"formation_energy_eV_per_atom": -1.649, "energy_above_hull_meV_per_atom": 0, "cohesive_energy_eV_per_atom": 3.27, "band_gap_eV": 3.46, "gap_is_direct": true, "least_direct_gap_eV": 3.46, "density_g_per_cm3": 2.85, "volume_Å3_per_atom": 22.37, "magnetic_order": "none", "formation_energy_with_spin_orbit_eV_per_atom": -1.647, "band_gap_with_spin_orbit_eV": 3.45, "least_direct_gap_with_spin_orbit_eV": 3.45, "dimensions_of_bonding": 2, "is_polar": false, "nearest_neighbours_Å": {"Sn–Cl": 2.45, "Li–Cl": 2.54}, "neighbours": {"Li": "6 Cl at 2.54 Å [LiCl₆ octahedron, angles 85 to 93°]", "Sn": "6 Cl at 2.45 Å [SnCl₆ octahedron]", "Cl": "1 Sn at 2.45 Å and 2 Li at 2.54 Å"}, "shortest_distances_of_other_pairs_Å": {"Li–Li": 3.62, "Li–Sn": 3.62}, "lowest_mixture_of_other_formulas": [{"formula": "SnCl4", "space_group": "P2_1/c", "share_of_atoms": 0.556, "formation_energy_eV_per_atom": -1.183, "structure_is_from": "the Materials Project"}, {"formula": "LiCl", "space_group": "Fm-3m", "share_of_atoms": 0.444, "formation_energy_eV_per_atom": -2.126, "structure_is_from": "the Materials Project"}], "energy_above_that_mixture_meV_per_atom": -47}, "structure": {"cell": {"a": 6.278, "c": 5.898}, "sites": [["Li", "2c", "1/3", "2/3", 0], ["Sn", "1a", 0, 0, 0], ["Cl", "6k", 0.3216, 0, 0.2353]], "relaxed_in": "r²SCAN+rVV10", "before_relaxation": {"source": "a calculated one, made by putting other elements into a structure from the Materials Project or the Crystallography Open Database and relaxing it with the learned potential PET-OMat", "space_group": "P-31m", "cell": {"a": 6.422, "c": 6.356}, "sites": [["Li", "2c", "1/3", "2/3", 0], ["Sn", "1a", 0, 0, 0], ["Cl", "6k", 0.3191, 0, 0.2187]]}}, "notes_on_the_results": {"notes": ["Through its 6 Cl, Li shares edges with 3 Li and 3 Sn. Through its 6 Cl, Sn shares edges with 6 Li.", "The strongest bonds, judged by their lengths, form layers, and the shortest contact between those is Cl–Cl at 3.72 Å.", "Another structure of this formula, one from Alexandria in space group Pnnm, lies 10 meV per atom above the crystal.", "The relaxed crystal is itself among the listed phases, one from our own calculations.", "No moments survive from a start with parallel spins.", "The band gap is direct, at Γ."]}, "run_times": {"relaxation_and_ground_state": ["r²SCAN+rVV10 single point, 2 runs (9 atoms, 4×4×4 k-mesh): 4 s and 7 s (spin-polarised) on 4 vCPUs (AMD EPYC).", "r²SCAN+rVV10 relaxation (9 atoms, 4×4×4 k-mesh, 7 steps): 9 s on 4 vCPUs (AMD EPYC).", "r²SCAN+rVV10 relaxation (9 atoms, 252 k-points, 2 steps): 5 s on 16 vCPUs (AMD EPYC).", "r²SCAN+rVV10 single point with band energies, 2 runs (9 atoms, 4×4×4 k-mesh): 4 s (bands at 4 k-points) and 8 s (bands at 62 k-points) on 4 vCPUs (AMD EPYC).", "r²SCAN+rVV10+SOC single point with band energies (9 atoms, 4×4×4 k-mesh, bands at 11 k-points): 7 s on 16 vCPUs (AMD EPYC).", "Together these used 5.3 vCPU-minutes."]}}